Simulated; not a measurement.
{"formula": "BaTeO3", "space_group": "P2_1/m", "property": "point defect", "of": {"defect": "La on Ba's site"}, "method": {"name": "r²SCAN supercell at one k-point, searched from several starting structures in PBEsol, corrected for its size, and set against HSE06's band edges", "program": "VASP 6.6.1, with our DFT code for the band edges and the permittivity, and pydefect 0.10.1 for the correction", "known_error": "Twenty donors' levels were 0.15 eV from measured ones on average, but the seven deeper than 0.1 eV were 0.4 off and the worst 1.4; formation energies were 0.5 eV off for Schottky and Frenkel pairs, nearly all in halides, and a like calculation of neutral oxygen vacancies was 0.8 eV off."}, "notes": ["Charges from +2 to −1 were calculated, in a supercell of 60 atoms whose images lie 11.2 Å apart. There, at one mean-value k-point, away from Γ, VASP relaxed ten defect structures with PBEsol, and then, with r²SCAN, the best at each charge that the defect held. A relaxation stops, often at its first step in the second functional, once it is predicted to gain under 4 meV more in the first or 8 meV in the second, and that gain is counted. One that runs out of steps may have up to 50 meV left. The size correction (after Kumagai and Oba) uses a static permittivity of 8.9 to 19.6 by axis.", "Where La has a partly filled d or f shell, its levels are less sure, since r²SCAN misplaces such a shell.", "The remaining notes are on the crystal's structure and ground state.", "The gap in r²SCAN is typically 20 to 30% too narrow, by our tests."], "caution": "Some of these results are doubtful; see the notes after them.", "values": {"host_band_gap_eV": 3.9, "stable_charges": null, "transition_levels": [{"charges": "+1/0", "above_valence_band_eV": null, "below_conduction_band_eV": null}, {"charges": "0/-1", "above_valence_band_eV": null, "below_conduction_band_eV": null}], "formation_energy_with_fermi_level_at_valence_band_top_eV": {"+2": -1.51, "+1": -1.92, "0": null, "-1": 4.71}, "formation_energy_with_fermi_level_in_mid_gap_eV": 0.02, "growth_for_these_energies": {"favours_the_defect": "most", "chemical_potentials_from_elements_at_0_K_eV": {"La": -6.74, "Ba": -4.89}, "in_equilibrium_with": ["elemental Te", "solid La₂TeO₆ from the Materials Project"]}, "unpaired_electrons": {"+1": 0, "0": 1, "-1": 0}}, "structure": {"cell": {"a": 4.638, "b": 5.937, "c": 7.102, "beta": 106.33}, "sites": [["Ba", "2e", 0.1608, 0.25, 0.3107], ["Te", "2e", 0.4292, 0.25, 0.8505], ["O", "2e", 0.8453, 0.25, 0.8872], ["O", "4f", 0.3223, 0.0123, 0.672]], "relaxed_in": "r²SCAN", "starting_structure": "a measured one from the Crystallography Open Database"}, "ground_state": {"method": "r²SCAN", "program": "our DFT code", "energy_above_hull_meV_per_atom": 0, "magnetic_order": "none"}, "repeats": [{"of": "the study of a defect", "report": ["Where the record gives no value, any figure that this repeat has for it isn't a value either.", "With r²SCAN, our DFT code recomputed the charge states that are stable or nearly so, on VASP's structures, with its own PAW files and elemental energies. The conditions of growth, the permittivity and HSE06's shift of the band edges weren't recomputed. Our DFT code's orbitals weren't examined, so VASP's runs decide which states count, and which of them move with a band edge. VASP's values are in brackets. Counting from the valence-band top, it has (+1/0) at 3.02 eV (3.01 eV); (0/−1) unsettled at 3.65 eV (unsettled at 3.62 eV). The defect's formation energy in mid-gap is 0.21 eV (0.02 eV), and its emission peaks at 2.22 eV (2.21 eV). The band is 0.57 eV wide (0.56 eV) at 300 K, but that keeps the phonons' energy from VASP's forces. The light is that of the transition that was picked from VASP's levels, and its relaxation is 0.80 eV (0.80 eV).", "The light's figures are only for information in both codes.", "The repeat doesn't remove any doubt that the notes give."], "run_times": {"this_calculation": ["Our DFT code, r²SCAN single point, 5 runs (60 atoms, 1 k-point): from 16 s to 40 s (spin-polarised) on 4 vCPUs (AMD EPYC), summing to 2.1 min.", "pydefect, finite-size charge corrections, 3 runs: 2 s each on 4 vCPUs (AMD EPYC), summing to 6 s.", "Our DFT code, r²SCAN single point with band energies, 2 runs (10 atoms, 108 k-points): 10 s (bands at 16 k-points) and 16 s (bands at 26 k-points) on 4 vCPUs (AMD EPYC).", "Together these used 11 vCPU-minutes."]}}], "notes_on_the_results": {"notes": ["Aligned by the mean electrostatic potential, HSE06's valence-band top lies 0.53 eV below r²SCAN's, and its conduction-band bottom 0.23 eV above r²SCAN's, whose gap is 3.13 eV with the supercell's settings. These values leave out spin–orbit coupling, which hardly changes the ground state's gap. Unless it is said below, a deep level stays put while those edges move, so its depth changes by that edge's shift.", "The charges' crossing (+1/−1) lies 3.32 eV above the valence-band top.", "At a charge of +1, it has 7 O at 2.46 to 2.65 Å, where Ba had 9 O at 2.76 to 3.28 Å (of which 2 O are now 3.69 to 3.76 Å away). At a charge of −1, it has 7 O at 2.39 to 2.87 Å, where Ba had 9 O at 2.76 to 3.28 Å (of which 2 O are now 3.74 Å away), and lies 0.3 Å off the site. At a charge of 0 the defect has the localised electron. 29% of its orbital is on one Te, with 28% in all on three O nearby. The Te's 3 bonds to O, of 1.88 Å, lengthen by between 0.02 and 0.08 Å.", "The following capture's numbers are only for information, and aren't settled, since the energy of one of its two charges isn't. At a charge of 0 the defect can capture a hole from the valence-band top, which frees 3.01 eV. The atoms then move, by 3.1 amu^½ Å in mass-weighted distance, and give 0.80 eV to phonons, so the emission peaks at 2.21 eV. Of that relaxation, 0.29 eV is the correction for the cell's size, mostly for the ions' polarisation beyond it. The motion and its forces are only those within the cell. By the forces that set off that motion, the phonons' mean energy is 58 meV, and so the Huang–Rhys factor is 14. That makes the band 0.51 eV wide at half its height in the cold, and 0.56 eV at 300 K. The two states' parabolas cross 1.5 eV up, which is the classical barrier to capture without light. Any error in HSE06's gap passes into these energies.", "At a charge of 0 the electron is loosely trapped. In our tests such ones came out up to 1.1 eV deeper than in HSE06, so that charge's energy and levels aren't settled.", "These numbers aren't settled, and are only for information. The charges that came out stable are +1, 0 and −1. With the Fermi level at the valence-band top, the formation energy came out at 1.09 eV at a charge of 0. A localised carrier's energy is from an orbital of the distorted cell without it, and moves with its band edge from r²SCAN to HSE06. Counted from the valence-band top, the runs put the level (+1/0) at 3.01 eV and the level (0/−1) at 3.62 eV.", "O₂ is taken as no richer than at 1000 K and 1 bar, and all else is at 0 K. With the Fermi level less than 1.92 eV above the valence-band top its energy is below zero, so it would form until it had pushed the Fermi level back.", "At a charge of +2, where it isn't stable, the last carriers may be the band's own, which only so small a cell holds near the defect. Only the nearest neighbours are listed, so longer bonds may be left out. HSE06 often makes so wide a gap too narrow, by a few tenths of an eV or, in the widest, by over 2 eV, so levels may lie further from one edge or both than is given, and one just inside the true gap may be missed. The edges' error also passes into the formation energies of charged states, and of those with a shallow or localised carrier."]}, "run_times": {"this_property": ["Our DFT code, r²SCAN single point (10 atoms, 48 k-points): 10 s on 4 vCPUs (Intel Xeon 6975P-C).", "Our DFT code, HSE06 single point with band energies (10 atoms, 36 k-points, bands at 4 k-points): 57 s on 16 vCPUs (AMD EPYC).", "Our DFT code, r²SCAN single point with band energies (10 atoms, 108 k-points, bands at 4 k-points): 12 s on 4 vCPUs (AMD EPYC).", "Our DFT code, r²SCAN DFPT Γ-point phonons, permittivity and Born charges with their ground state (10 atoms, 48 k-points, further k-points of its own for the field's response): 4.5 min on 4 vCPUs (AMD EPYC 7R43).", "Our DFT code, r²SCAN DFPT Γ-point phonons with their ground state (10 atoms, 200 k-points): 18 s on 16 vCPUs (AMD EPYC 9R45).", "pydefect, finite-size charge corrections, 20 runs: 2 to 4 s each on 4 vCPUs, summing to 57 s.", "Its runs, timed or not, include those on the perfect crystal, and any on an element, but not those behind its hull of competing phases."]}}